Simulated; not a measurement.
{"formula": "SiC", "space_group": "F-43m", "property": "sound speeds, the Debye temperature, and rough estimates of the thermal conductivity", "method": {"name": "Christoffel's equation for sound, starting from the crystal as relaxed in AM05", "program": "VASP 6.6.1", "run_in": "AM05", "by_quantity": ["Debye temperature, longitudinal speed of sound, transverse speed of sound: AM05, from the elastic constants"], "in_general": "The elastic constants, from strained cells in the ground state's own method, give the speeds and the Debye temperature. Cahill's model gives the conductivity of a glass, and Slack's formula a rough one for the crystal, with no scattering calculated and the anharmonicity guessed from Poisson's ratio. In our test on 51 measured crystals, with r²SCAN's elastic constants, Slack's was typically off by a factor of 2.6, either way. The ground state's own program gives the stresses. Our own scripts fit the elastic constants to them, and apply the published formulas."}, "structure": {"cell": {"a": 4.356}, "sites": [["Si", "4a", 0, 0, 0], ["C", "4c", 0.25, 0.25, 0.25]], "relaxed_in": "AM05", "starting_structure": "a measured one from the Crystallography Open Database"}, "values": {"longitudinal_sound_speed_of_a_polycrystal_in_km/s": 12.08, "shear_sound_speed_of_a_polycrystal_in_km/s": 7.62, "Debye_mean_of_the_sound_speeds_in_km/s": 8.3, "highest_sound_speed_in_any_direction_in_km/s": 13.02, "lowest_sound_speed_in_any_direction_in_km/s": 6.25, "acoustic_impedance_of_a_polycrystal_in_MRayl": 38.9, "Debye_temperature_from_the_elastic_constants_in_K": 1135, "least_lattice_thermal_conductivity_at_300_K_by_Cahill's_model_in_W/(m_K)": 1.71, "lattice_thermal_conductivity_at_300_K_by_Slack's_formula_in_W/(m_K)": 322.3}, "notes_on_the_results": {"notes": ["Sound, from the elastic constants by VASP's AM05: in a polycrystal 12.08 km/s lengthwise and 7.62 in shear, from a bulk modulus of 221 GPa, a shear modulus of 187 GPa and a density of 3.22 g/cm³. Its acoustic impedance is 38.9 MRayl.", "The three waves' speeds in km/s are 10.98, 8.70 and 8.70 along a. Over all directions they range from 6.25 to 13.02.", "Debye temperature: 1135 K, from a mean speed of 8.30 km/s, which is over the single crystal's directions and weights the slowest waves most.", "Cahill's model gives 1.71 W/(m K) at 300 K for the conductivity that its lattice would have as a glass, which is roughly the least that it could have.", "Slack's formula gives 320 W/(m K) at 300 K, for 2 atoms in the primitive cell and a Grüneisen parameter of 1.18, which is only guessed from Poisson's ratio, 0.17. No scattering of phonons was calculated."]}, "run_times": {"this_calculation": ["The learned potential PET-OMat, finite-difference Hessian to precondition DFT's relaxation, 2 runs (2 atoms): 7 to 8 s each on 4 vCPUs (AMD EPYC).", "VASP, AM05 relaxation in a fixed cell for the elastic constants, 2 runs (2 atoms, 10×10×10 k-mesh, 2 steps): 12 to 17 s each on 16 vCPUs (AMD EPYC).", "Together these used 8.7 vCPU-minutes."]}}